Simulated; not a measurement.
{"formula": "Sr2LaFe3O9", "space_group": "P-3m1", "property": "effective masses", "method": {"name": "r²SCAN+U without spin–orbit coupling or phonons, as the bare bands' conductivity masses, averaged over each edge's carriers at 300 K", "program": "The DFT code and BoltzTraP2 26.3.1", "known_error": "We have no test on magnets, whose masses depend strongly on the functional and the U."}, "notes": ["A carrier's mass is the harmonic mean over directions.", "The distance to the next band is the least at one k-point, among the states within 0.1 eV of the edge.", "The moments are held in their order, which a real crystal may have lost at 300 K. Another order, even of nearly the same energy, can halve or double a heavy mass.", "These masses can depend strongly on the U, and with the same U two codes differed by a quarter in one of our tests. Real carriers in such a crystal may hop as small polarons, which are left out.", "The remaining notes are on the crystal's structure and ground state.", "In our tests on oxides, the gap in r²SCAN with a U missed measured ones by 0.5 eV on average, and was about as often too wide as too narrow.", "r²SCAN+U can choose the wrong magnetic order, or give one to a crystal that really has none."], "caution": "Some of these results are doubtful; see the notes after them.", "structure": {"cell": {"a": 5.478, "c": 6.712}, "sites": [["Sr", "2d", "1/3", "2/3", 0.3353], ["La", "1a", 0, 0, 0], ["Fe", "1b", 0, 0, 0.5], ["Fe", "2d", "1/3", "2/3", 0.8296], ["O", "3e", 0.5, 0, 0], ["O", "6i", 0.1655, 0.8345, 0.675]], "relaxed_in": "r²SCAN+U (U = 2.5 eV on Fe)", "starting_structure": "a calculated one from the Materials Project"}, "values": {"electron_mass_mₑ": 0.29, "electron_masses_by_direction_mₑ": {"in the ab plane": 0.19, "along c": 10}, "electron_density_of_states_mass_mₑ": 0.97, "effective_density_of_conduction_states_at_300_K_per_cm3": 2.4e+19, "distance_to_the_next_conduction_band_of_its_spin_eV": 1.18, "hole_mass_mₑ": 2.7, "hole_masses_by_direction_mₑ": {"in the ab plane": 2.4, "along c": 3.6}, "hole_density_of_states_mass_mₑ": 8.3, "effective_density_of_valence_states_at_300_K_per_cm3": 6e+20, "distance_to_the_next_valence_band_of_its_spin_eV": 0.0}, "ground_state": {"method": "r²SCAN+U", "program": "dft", "energy_above_hull_meV_per_atom": 2, "magnetic_order": "antiferromagnetic", "kind_of_order_is_decided_in_this_method": false}, "notes_on_the_results": {"notes": ["Two bands of one spin meet at the valence top.", "The gap of these bands, 0.22 eV, is well under HSE06's, 0.64, but HSE06 can overstate the gaps of such compounds, so either may be the nearer.", "The real crystal may be a metal, without these band edges.", "The magnetic cell is twice as large as the crystal's primitive cell. That folds the bands, so the next band can be the same one, brought from another wavevector.", "The remaining notes are on the crystal's structure and ground state.", "The magnetic order is undecided, since a last start reached a state below the one that is given, and no other orders were tried there.", "Relaxed from bonds that are long and short in turn from ion to ion, which the starting structure's symmetry forbids, the crystal reaches a state with opposed spins that lies 15.6 meV per Fe below the state that is given, with a gap of about 0.3 eV. That shifts atoms by up to 0.21 Å, and the gain includes any tilts or other moves that come with it. So it would distort, and the values are the undistorted crystal's.", "In its magnetic order, a distortion shifts atoms by up to 0.04 Å, which is averaged out in the structure that is given."]}, "run_times": {"this_property": ["r²SCAN+U single point with band energies, 6 runs (30 atoms, 144 k-points, spin-polarised): from 53 s (bands at 19 k-points) to 3.8 min (bands at 320 k-points) on 16 vCPUs (AMD EPYC), summing to 15 min.", "BoltzTraP2, band interpolation and Boltzmann transport (30 atoms, 14 bands, 631 irreducible k-points): 14 s on 4 vCPUs (Intel Xeon).", "Together these used 4.1 vCPU-hours."]}}